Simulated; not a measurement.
{"formula": "PbTe", "space_group": "P6_3/mmc", "property": "band gap under pressure", "method": {"name": "r²SCAN+rVV10, from cells of slightly less and more volume with the shape and atoms relaxed, at 0 K", "program": "dft", "known_error": "In our tests of r²SCAN on nine mostly stiff crystals without moments, the gap's dE/d ln V was on average 1.0 eV from the measured one and its dE/dP 7 meV per GPa, though a soft crystal's error per GPa can be many times that."}, "notes": ["The remaining notes are on the crystal's structure and ground state.", "Without spin–orbit coupling, the gap in r²SCAN+rVV10 of a compound of Pb, Bi or Po can be far wider than the real one, as it is in PbTe and Bi₂Te₃.", "With spin–orbit coupling a gap in r²SCAN+rVV10 is usually too narrow, so it needn't be nearer the real one than the gap without."], "caution": "Some of these results are doubtful; see the notes after them.", "structure": {"cell": {"a": 4.421, "c": 8.128}, "sites": [["Pb", "2c", "1/3", "2/3", 0.25], ["Te", "2a", 0, 0, 0]], "relaxed_in": "r²SCAN+rVV10", "starting_structure": "a calculated one from the Alexandria database"}, "values": {"gap_slope_with_pressure_meV_per_GPa": -117, "gap_slope_with_log_volume_eV": 4.89, "least_direct_gap_slope_with_log_volume_eV": 2.78, "hydrostatic_bulk_modulus_GPa": 41.8}, "measured": ["Measured on PbTe (rock salt, Fm-3m): bulk modulus 45.6 GPa (0 K, ultrasonic wave velocity in single crystal).", "Measured on PbTe (NaCl-type, Fm-3m): bulk modulus 38.9 GPa (298 K, X-ray diffraction).", "Measured on PbTe (NaCl type, Fm-3m): bulk modulus 41.1 GPa (single crystal, 298 K, ultrasonic).", "Measured on PbTe (Fm-3m): pressure slope of the gap -70 meV/GPa."], "ground_state": {"method": "r²SCAN+rVV10", "program": "dft", "energy_above_hull_meV_per_atom": 110, "band_gap_eV": 0.38, "band_gap_with_spin_orbit_eV": 0.0, "magnetic_order": "none"}, "notes_on_the_results": {"notes": ["With 1% less and more volume (steps of 0.01 in ln V), and the shape and atoms relaxed, the pressure changes by +0.43 and −0.41 GPa, which is a bulk modulus of 41.8 GPa. Each 1% of volume changes a by 0.40% and c by 0.20%.", "The r²SCAN+rVV10 gap changes by −49 meV when squeezed and by +48 meV when stretched, so dE/d ln V is 4.89 eV and dE/dP is −117.0 meV per GPa.", "The least direct gap changes by −28 meV when squeezed and by +28 meV when stretched, so its dE/d ln V is 2.78 eV and its dE/dP is −66.5 meV per GPa.", "Spin–orbit coupling closes the gap in r²SCAN+rVV10, so these values, which leave it out, may be far off.", "The remaining notes are on the crystal's structure and ground state.", "The crystal lies 110 meV per atom above another structure of this formula, a measured one (COD 9011358) in space group Fm-3m.", "Spin–orbit coupling takes the ground state's density of states at the Fermi level from 0.00 to 0.11 per eV per atom."]}, "run_times": {"this_property": ["r²SCAN+rVV10 relaxation in a fixed cell, 5 runs (4 atoms, 405 k-points, 1 step): 8 to 12 s each on 4 vCPUs (AMD EPYC), summing to 51 s.", "r²SCAN+rVV10 single point with band energies, 3 runs (4 atoms, 196 k-points, bands at 40 k-points): 9 to 10 s each on 4 vCPUs (AMD EPYC), summing to 28 s.", "Together these used 5.3 vCPU-minutes."]}}